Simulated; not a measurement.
{"formula": "MgNi6In5", "space_group": "Immm", "property": "Bader charges", "method": {"name": "r²SCAN, with Bader's analysis of the density", "program": "our DFT code", "known_error": "In our tests on over 100 crystals, our DFT code's and VASP's mean charges of an element differed by 0.01 e in the median, and by about 0.3 e at most, in perchlorates, where our DFT code's match a calculation with all the electrons."}, "notes": ["Sites are numbered by element in the order of the structure's list, and are given only where an element's atoms differ by 0.05 e or more.", "A Bader charge is not an oxidation state: in a salt it's usually smaller, and in an alloy it also counts how the atoms share the space.", "Our own script averages the atoms' charges, and gives any maximum of the density on a bond between two like atoms of a non-metal or metalloid to those atoms.", "Electrons between the atoms, as in an electride, count as an atom's unless the density has a maximum there."], "structure": {"cell": {"a": 4.38, "b": 6.206, "c": 13.148}, "sites": [["Mg", "2a", 0, 0, 0], ["Ni", "4h", 0, 0.2408, 0.5], ["Ni", "8l", 0, 0.254, 0.1693], ["In", "2d", 0.5, 0, 0.5], ["In", "4i", 0, 0, 0.3315], ["In", "4j", 0.5, 0, 0.1592]], "relaxed_in": "r²SCAN", "starting_structure": "a calculated one from the Alexandria database"}, "values": {"mean_charges_e": {"Mg": 1.59, "Ni": -0.49, "In": 0.27}, "charges_of_unlike_sites_e": {"Ni1": -0.56, "Ni2": -0.45, "In1": 0.23, "In2": 0.36, "In3": 0.2}, "mean_basin_volumes_Å3": {"Mg": 5.5, "Ni": 14.8, "In": 16.9}}, "ground_state": {"method": "r²SCAN", "program": "our DFT code", "energy_above_hull_meV_per_atom": 70, "magnetic_order": "none"}, "notes_on_the_results": {"notes": ["The remaining notes are on the crystal's structure and ground state.", "The crystal's relaxation began in space group C2/m with 12 atoms in the primitive cell, and ended within 0.03 Å of the higher symmetry of space group Immm."]}, "run_times": {"this_property": ["Our DFT code, r²SCAN single point with Bader charges (12 atoms, 480 k-points): 21 s on 16 vCPUs (AMD EPYC)."]}}